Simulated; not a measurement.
{"formula": "NiTi2O2(PO4)2", "space_group": "P2_1/c", "property": "effective masses", "method": {"name": "r²SCAN+U without spin–orbit coupling or phonons, as the bare bands' conductivity masses, averaged over each edge's carriers at 300 K", "program": "The DFT code and BoltzTraP2 26.3.1"}, "notes": ["A carrier's mass is the harmonic mean over directions.", "The distance to the next band is the least at one k-point, among the states within 0.1 eV of the edge.", "A density-of-states mass is that of one band with both spins which would hold as many carriers.", "The moments are held in their order, which a real crystal may have lost at 300 K. Another order, even of nearly the same energy, can halve or double a heavy mass.", "These masses can depend strongly on the U, and with the same U two codes differed by a quarter in one of our tests. Real carriers in such a crystal may hop as small polarons, which are left out.", "Coordinates of k are in the reciprocal axes of the conventional cell.", "The remaining notes are on the crystal's structure and ground state.", "In our tests on oxides of divalent Mn or Ni, the gap in r²SCAN with a U was mostly too narrow, by up to 1.8 eV.", "r²SCAN+U can choose the wrong magnetic order, or give one to a crystal that really has none."], "caution": "Some of these results are doubtful; see the notes after them.", "values": {"electron_mass_mₑ": 7.4, "electron_masses_by_direction_mₑ": {"along b": 4.8, "at 24° from the normal to the bc plane": 6.9, "at 24° from c": 19}, "electron_density_of_states_mass_mₑ": 6.0, "effective_density_of_conduction_states_at_300_K_per_cm3": 3.7e+20, "conduction_bottom_at": "Γ", "distance_to_the_next_conduction_band_of_its_spin_eV": 0.0, "distance_to_the_conduction_bottom_of_the_other_spin_eV": 0.01, "hole_mass_mₑ": 7.2, "hole_masses_by_direction_mₑ": {"at 10° from a": 4.5, "along b": 8.5, "at 10° from the normal to the ab plane": 13}, "hole_density_of_states_mass_mₑ": 7.8, "effective_density_of_valence_states_at_300_K_per_cm3": 5.5e+20, "valence_top_at": "zone-boundary point k = (0.5, 0, 0)", "distance_to_the_next_valence_band_of_its_spin_eV": 0.0, "distance_to_the_valence_top_of_the_other_spin_eV": 0.16}, "structure": {"cell": {"a": 7.355, "b": 7.354, "c": 7.298, "beta": 119.21}, "sites": [["Ni", "2a", 0, 0, 0], ["Ti", "4e", 0.2642, 0.2229, 0.7899], ["P", "4e", 0.2461, 0.6253, 0.9947], ["O", "4e", 0.0589, 0.7456, 0.4078], ["O", "4e", 0.2199, 0.0013, 0.3147], ["O", "4e", 0.2284, 0.1606, 0.0014], ["O", "4e", 0.2565, 0.5111, 0.175], ["O", "4e", 0.4434, 0.7391, 0.0739]], "relaxed_in": "r²SCAN+U (U = 2.4 eV on Ni and 1.4 eV on Ti)", "starting_structure": "a calculated one from the Materials Project"}, "ground_state": {"method": "r²SCAN+U", "program": "dft", "energy_above_hull_meV_per_atom": 0, "magnetic_order": "ferromagnetic", "kind_of_order_is_decided_in_this_method": false}, "notes_on_the_results": {"notes": ["The remaining notes are on the crystal's structure and ground state.", "The magnetic order is undecided, since the lowest states are too close to rank with confidence."], "on_the_method": {"known_error": "We have no test on magnets or on bands as narrow as its electrons' and holes', whose masses depend strongly on the functional and the U, and whose real carriers often hop as small polarons."}}, "run_times": {"this_property": ["r²SCAN+U single point with band energies, 6 runs (30 atoms, 128 k-points, spin-polarised): from 56 s (bands at 1 k-point) to 5.3 min (bands at 287 k-points) on 16 vCPUs (AMD EPYC), summing to 16 min.", "BoltzTraP2, band interpolation and Boltzmann transport (30 atoms, 26 bands, 561 irreducible k-points): 6 s on 4 vCPUs (AMD EPYC).", "Together these used 4.2 vCPU-hours."]}}